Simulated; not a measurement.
{"material": "amorphous Ga₆₈In₃₂ oxide", "nominal_atomic_percent": {"Ga": 27.2, "In": 12.8, "O": 60.0}, "how_its_cells_were_made": "The learned potential PET-MAD-S 1.6 cooled 6 melts of about 100 atoms (starting temperature 3100 to 3400 K) at 68 to 74 K/ps, with its pressure corrected to DFT's, to 45% of their starting temperature, and then to 300 K in a few ps. VASP, in r²SCAN+rVV10 without spin, then relaxed each glass's atoms and volume at 0 K. Springs kept the hot anions from pairing. So fast a quench leaves more disorder than a real glass has, and the composition may really crystallise or unmix.", "cell": "Number 3 of 6. One cell's values scatter about the glass's.", "atoms_in_the_cell": {"Ga": 27, "In": 13, "O": 60}, "structure": {"method": "A learned potential's quench, last relaxed in r²SCAN+rVV10 by our DFT code.", "cubic_cell_side_angstrom": 10.75, "positions_angstrom": {"Ga": [[1.43, 9.37, 0.05], [4.72, 2.54, 3.83], [6.72, 9.08, 9.7], [6.28, 1.43, 1.19], [2.02, 6.94, 7.57], [4.99, 3.71, 10.2], [8.11, 10.55, 7.22], [3.42, 1.5, 8.65], [0.98, 6.77, 10.65], [1.83, 4.07, 10.11], [4.93, 3.67, 6.69], [6.16, 4.59, 2.29], [4.38, 8.11, 2.54], [2.99, 0.22, 2.58], [9.67, 7.33, 6.66], [0.19, 1.59, 9.31], [2.17, 8.86, 4.96], [10.07, 10.09, 4.85], [0.4, 1.98, 1.71], [7.15, 2.58, 8.66], [4.66, 8.34, 6.97], [7.44, 9.62, 2.03], [4.34, 10.32, 0.18], [4.31, 6.11, 4.86], [9.34, 10.22, 10.46], [10.23, 8.28, 2.65], [7.35, 5.21, 5.28]], "In": [[8.44, 6.64, 0.71], [7.15, 8.45, 4.8], [4.94, 0.52, 6.05], [2.67, 4.7, 2.25], [8.14, 2.04, 3.64], [0.71, 10.07, 7.65], [9.69, 4.78, 3.0], [10.1, 5.1, 8.55], [9.46, 2.58, 6.51], [1.47, 4.96, 5.4], [6.76, 6.31, 8.38], [1.99, 1.71, 5.05], [3.95, 6.89, 10.11]], "O": [[10.27, 1.05, 0.24], [2.11, 7.99, 9.77], [6.94, 7.37, 10.35], [7.8, 4.86, 1.64], [1.35, 1.02, 3.0], [10.02, 0.93, 7.84], [0.68, 3.05, 5.85], [5.35, 7.51, 5.48], [8.56, 3.88, 4.78], [1.46, 5.63, 8.77], [3.13, 9.23, 3.35], [3.79, 7.1, 8.0], [2.48, 7.05, 5.57], [5.96, 5.22, 4.03], [10.57, 5.65, 6.5], [9.27, 6.76, 2.62], [3.87, 0.89, 4.19], [4.52, 0.13, 9.19], [1.12, 10.55, 5.62], [0.41, 8.68, 4.18], [10.16, 5.85, 10.6], [6.55, 2.54, 10.5], [8.27, 6.83, 5.41], [0.4, 3.36, 9.2], [9.73, 2.78, 2.53], [5.31, 5.42, 9.61], [4.56, 0.86, 1.58], [6.17, 8.59, 2.91], [3.31, 3.02, 9.75], [0.74, 8.12, 1.28], [3.11, 3.38, 3.8], [6.33, 5.02, 6.78], [8.08, 10.16, 9.09], [8.75, 9.36, 3.57], [1.45, 3.32, 1.07], [6.63, 10.08, 6.02], [3.53, 9.61, 6.31], [1.76, 0.7, 8.87], [4.28, 8.43, 0.72], [8.86, 8.98, 0.99], [3.81, 6.44, 3.07], [3.48, 1.86, 6.82], [8.79, 6.76, 8.22], [5.69, 2.51, 5.4], [9.23, 1.01, 5.06], [2.51, 10.58, 0.76], [4.67, 4.27, 1.27], [6.24, 2.7, 2.75], [9.25, 9.28, 6.41], [0.02, 9.51, 9.62], [5.39, 3.01, 8.34], [3.62, 4.8, 6.01], [7.69, 0.69, 2.12], [6.32, 10.15, 0.41], [6.1, 8.37, 8.12], [2.44, 5.65, 0.37], [0.94, 5.19, 3.42], [0.64, 8.08, 7.2], [7.48, 1.5, 7.24], [8.57, 3.68, 8.17]]}}, "density": {"method": "The volume that VASP's r²SCAN+rVV10 gave after the learned potential's quench.", "known_error": "It was 4% from the measured density (root mean square) in 45 oxide glasses and dense films.", "g_per_cm3": 5.8}, "thermal_conductivity": {"method": "Calculated by the harmonic theory of Allen and Feldman, in r²SCAN+rVV10 without spin, by our plane-wave PAW DFT code. That relaxed the cell's atoms again at its volume, to 0.003 eV/Å, and found its force constants by perturbation theory, at 500 eV and Γ. They were interpolated to 4×4×4 wavevectors, with the long-ranged forces of the Born charges. A mode's diffusivity sums its couplings to the others by the heat flux, and we gave that sum's delta function a Gaussian's standard deviation of 1 meV, which is four spacings of the lower half of the modes. The modes have Bose–Einstein statistics, and the structure is frozen at every temperature. Anharmonicity, the long free paths of sound waves, any electrons' heat and a film's interfaces are left out.", "known_error": "It usually reads low, and it failed its check on films. For about 55 bulk oxide glasses at room temperature, it gave a median 0.8 of the measured value, and 0.65 to 1.1 for eight in ten. About a quarter of those were measured as diffusivities, which we multiplied by our own heat capacities. For 19 oxide and nitride films the median was 0.8 too, but that range was 0.5 to 1.6, and it predicted the changes between one laboratory's films no better than assuming none. In–Zn and In–Ga–Zn oxides read 0.45 to 0.75, and no oxide of Hf or Zr could be checked. Other temperatures are nearly unchecked, and the cold values can be much lower still, as Si₃N₄'s was at 100 K.", "at_300_k_w_per_m_k": 0.817, "along_x_y_and_z_at_300_k_w_per_m_k": [0.821, 0.808, 0.822], "by_temperature_w_per_m_k": {"100 K": 0.463, "150 K": 0.609, "200 K": 0.705, "250 K": 0.771, "300 K": 0.817, "400 K": 0.874, "500 K": 0.905, "600 K": 0.923}}, "dielectric_response": {"method": "Perturbation theory in r²SCAN+rVV10 by our DFT code, on a shifted 2×2×2 mesh, with the ions' part from the harmonic modes at Γ. One soft mode can dominate that part in a cell.", "known_error": "These weren't themselves checked against measurements. In 356 oxide cells both constants were a median 2% above those of a method in VASP, whose static constant erred by about 25% against measured oxides. That one was 1.6 to 1.8 times too high for five of nine films with much La or Zr, and only 0.4 to 0.6 of the four highest measured constants, those of Nb₂O₅, SrTa₂O₆, LaLuO₃ and a bismuth borate.", "electronic_dielectric_constant": 3.9, "static_dielectric_constant": 14.1, "mean_born_charges_e": {"Ga": 2.96, "In": 3.26, "O": -2.04}}, "run_times": ["r²SCAN+rVV10 relaxation, perturbation theory with a field and Allen–Feldman sums in our DFT code (100 atoms): 847 s on 16 vCPUs (AMD EPYC)."]}